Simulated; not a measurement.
{"formula": "LaMg3Ru", "space_group": "P2_1/m", "property": "Bader charges", "method": {"name": "r²SCAN, with Bader's analysis of the density", "program": "our DFT code", "known_error": "In our tests on over 100 crystals, our DFT code's and VASP's mean charges of an element differed by 0.01 e in the median, and by about 0.3 e at most, in perchlorates, where our DFT code's match a calculation with all the electrons."}, "notes": ["Sites are numbered by element in the order of the structure's list, and are given only where an element's atoms differ by 0.05 e or more.", "A Bader charge is not an oxidation state: in a salt it's usually smaller, and in an alloy it also counts how the atoms share the space.", "Our own script averages the atoms' charges, and gives any maximum of the density on a bond between two like atoms of a non-metal or metalloid to those atoms.", "Electrons between the atoms, as in an electride, count as an atom's unless the density has a maximum there."], "structure": {"cell": {"a": 5.393, "b": 6.133, "c": 7.292, "beta": 104.48}, "sites": [["La", "2e", 0.0722, 0.25, 0.4101], ["Mg", "2e", 0.025, 0.25, 0.8925], ["Mg", "4f", 0.4816, 0.5015, 0.2069], ["Ru", "2e", 0.6924, 0.25, 0.5234]], "relaxed_in": "r²SCAN", "starting_structure": "a calculated one from the Alexandria database"}, "values": {"mean_charges_e": {"La": 0.98, "Mg": 0.72, "Ru": -3.15}, "charges_of_unlike_sites_e": {"Mg1": 0.31, "Mg2": 0.93}, "mean_basin_volumes_Å3": {"La": 24.7, "Mg": 16.6, "Ru": 42.3}}, "ground_state": {"method": "r²SCAN", "program": "our DFT code", "energy_above_hull_meV_per_atom": 34, "magnetic_order": "none"}, "run_times": {"this_property": ["Our DFT code, r²SCAN single point with Bader charges (10 atoms, 420 k-points): 18 s on 16 vCPUs (AMD EPYC)."]}}